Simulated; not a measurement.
{"formula": "Ag2Ti4O9", "space_group": "C2/m", "property": "lattice thermal conductivity", "of": {"temperature_K": 300}, "method": {"name": "harmonic phonons by finite displacements in r²SCAN", "program": "Our DFT code for the forces and phonopy 4.13 for the interpolation, with our own scripts for the force constants and sums", "known_error": "In our tests of r²SCAN, 11 of 136 crystals with a measured structure had an imaginary mode, and in 7 crystals whose lowest mode was at 20i to 73i cm⁻¹, VASP's lay within 9 cm⁻¹ of it."}, "notes": ["Wavevectors q are in the reciprocal axes of the conventional cell.", "The remaining notes are on the crystal's structure and ground state.", "r²SCAN puts Cu's and Ag's filled d levels too high, so such a compound's gap is typically 0.8 to 1.5 eV too narrow, and can close."], "caution": "Some of these results are doubtful; see the notes after them.", "values": {"conductivity_W_per_m_K": null}, "structure": {"cell": {"a": 17.558, "b": 3.721, "c": 12.132, "beta": 110.05}, "sites": [["Ag", "4i", 0.0187, 0, 0.38], ["Ag", "4i", 0.0599, 0, 0.1582], ["Ti", "4i", 0.2564, 0, 0.8363], ["Ti", "4i", 0.3017, 0, 0.6085], ["Ti", "4i", 0.3454, 0, 0.3818], ["Ti", "4i", 0.3854, 0, 0.1441], ["O", "4i", 0.144, 0, 0.8439], ["O", "4i", 0.1873, 0, 0.6333], ["O", "4i", 0.229, 0, 0.421], ["O", "4i", 0.2708, 0, 0.2058], ["O", "4i", 0.3189, 0, 0.9815], ["O", "4i", 0.3437, 0, 0.7662], ["O", "4i", 0.3881, 0, 0.5505], ["O", "4i", 0.4306, 0, 0.3348], ["O", "4i", 0.4813, 0, 0.136]], "relaxed_in": "r²SCAN", "starting_structure": "a calculated one from the Materials Cloud three-dimensional crystals database, as copied in the data set Massive Atomic Diversity"}, "ground_state": {"method": "r²SCAN", "program": "our DFT code", "energy_above_hull_meV_per_atom": 20, "magnetic_order": "none"}, "notes_on_the_results": {"notes": ["No conductivity was calculated, since the Boltzmann equation needs every phonon to be real.", "There are imaginary modes at 2 of the 6 wavevectors that were calculated. The lowest calculated mode is 45i cm⁻¹ at the zone-boundary point q = (1, 0, 0). It has 48% of its kinetic energy on Ti and 43% on O, and moves the atoms mostly along b. O moves furthest. So the crystal would distort at 0 K, unless zero-point motion prevents it. Heat can make such a structure stable, which harmonic phonons can't show."]}, "run_times": {"this_property": ["Our DFT code, r²SCAN single point, 243 runs: from 16 s (30 atoms, 80 k-points) to 1.9 min (60 atoms, 40 k-points) on 16 vCPUs (AMD EPYC), summing to 3.3 h.", "Our DFT code, r²SCAN DFPT permittivity and Born charges with their ground state (30 atoms, 60 k-points, further k-points of its own for the field's response): 31 s on 16 vCPUs (AMD EPYC).", "phonopy, phonon spectrum and thermal properties from given force constants (30 atoms): 15 s on 4 vCPUs (AMD EPYC).", "phonopy, phonon density of states from given force constants (30 atoms): 7 s on 4 vCPUs (AMD EPYC).", "Together these used 53 vCPU-hours."]}}